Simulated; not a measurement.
{"formula": "TlSbP2Se6", "space_group": "P2_1", "property": "point defect", "of": {"defect": "P vacancy", "site": ["P", "2a", 0.3017, 0.5068, 0.1902]}, "method": {"name": "HSE06 supercell at one k-point, with the atoms held where r²SCAN+rVV10 left them after a search in PBEsol, and corrected for its size", "program": "VASP 6.6.1, with our DFT code for the band gap and the permittivities, and pydefect 0.10.1 for the correction"}, "notes": ["Charges from +1 to −3 were calculated, in a supercell of 60 atoms whose images lie 10.5 Å apart. There, at one mean-value k-point, away from Γ, VASP relaxed 44 defect structures with PBEsol, and then, with r²SCAN+rVV10, the best at each charge that the defect held. A relaxation stops, often at its first step in the second functional, once it is predicted to gain under 4 meV more in the first or 8 meV in the second, and that gain is counted. One that runs out of steps may have up to 50 meV left. The size correction (after Kumagai and Oba) uses a static permittivity of 14 to 27 by axis. Of two sites it is on the one that is lowest at a charge of −3, by 0.22 eV in PBEsol. Its other charges were started only there, and on another site its levels may differ.", "At the higher charges, the vacancy's holes can bond the anions around it in many ways. So further starting structures brought those anions together, or moved one towards the empty site. The most promising new structures, if any, were also relaxed in r²SCAN+rVV10, and count where it finds them clearly lower. A still lower one isn't ruled out.", "The remaining notes are on the crystal's structure and ground state.", "The gap in r²SCAN+rVV10 is typically 20 to 30% too narrow, by our tests."], "values": {"host_band_gap_eV": 2.07, "stable_charges": null, "transition_levels": [{"charges": "+1/-1", "above_valence_band_eV": null, "below_conduction_band_eV": null}, {"charges": "-1/-3", "above_valence_band_eV": null, "below_conduction_band_eV": null}]}, "structure": {"cell": {"a": 6.867, "b": 7.917, "c": 9.946, "beta": 90.57}, "sites": [["Tl", "2a", 0.1873, 0, 0.0028], ["Sb", "2a", 0.3176, 0.7172, 0.4847], ["P", "2a", 0.1943, 0.2945, 0.3213], ["P", "2a", 0.3017, 0.5068, 0.1902], ["Se", "2a", 0.0768, 0.7011, 0.7634], ["Se", "2a", 0.086, 0.7041, 0.2254], ["Se", "2a", 0.1533, 0.4147, 0.5238], ["Se", "2a", 0.3394, 0.4115, 0.9924], ["Se", "2a", 0.4214, 0.0967, 0.3208], ["Se", "2a", 0.4315, 0.0873, 0.6967]], "relaxed_in": "r²SCAN+rVV10", "starting_structure": "a calculated one from the Materials Project"}, "ground_state": {"method": "r²SCAN+rVV10", "program": "our DFT code", "energy_above_hull_meV_per_atom": 0, "magnetic_order": "none"}, "notes_on_the_results": {"notes": ["VASP then ran HSE06 on three of the defect's structures and on the perfect cell, with the atoms held. Those are the states that were stable in r²SCAN or might become so, and the hybrid hasn't tested any other charge. The valence-band top is the perfect cell's highest level, moved by r²SCAN's step from its k-point to the true top, and the gap of 2.1 eV is HSE06's by our DFT code. These values leave out spin–orbit coupling, which narrows the ground state's gap by 0.08 eV.", "As the Fermi level rises through the gap, the defect's charge seems to go from +1 to −1, then −3. (+1/−1) isn't settled: at a charge of 0, its hole might trap itself in so polar a crystal, and no distortion that would trap it was calculated. Whatever that state's energy, the charges +1 and −1 cross 1.00 eV above the valence-band top and 1.07 eV below the conduction-band bottom, so the acceptor level is at least that deep. The charge of +1 may not be stable at all, since the state at a charge of 0 may lie lower. (−1/−3) isn't settled: at a charge of −2, the search for a trapped hole found only one that has at most a quarter of its orbital on any one atom, and whose depth this method can't give. Such a carrier can still be a small polaron that one atom shares with its neighbours. By r²SCAN or r²SCAN+rVV10, with the self-interaction taken out, most that we examined had over two thirds of their orbital on seven atoms. Whatever that state's energy, the charges −1 and −3 cross 1.54 eV above the valence-band top and 0.53 eV below the conduction-band bottom. The charge of −1 may not be stable at all, since the state at a charge of −2 may lie lower.", "Counting from the valence-band top, the study from r²SCAN+rVV10's energies, in the same gap, has (+1/−1) unsettled at 0.90 eV; (−1/−3) unsettled at 1.41 eV. Not all of that study's levels are settled.", "At a charge of −3, one P atom nearby moves 1.0 Å, to lie between two empty sites, and then has 3 Se at 2.25 to 2.58 Å, and 6 atoms have between them formed 2 P–Se bonds of 2.25 to 2.58 Å, 1 Se–Se bond of 2.38 Å and 1 Sb–Se bond of 2.70 Å. At a charge of −1, one Se atom nearby moves 1.4 Å towards the site, and then has 1 P at 2.31 Å and 1 Se at 2.32 Å, while one other Se atom moves 0.7 Å away from the site, and 5 atoms have between them formed 1 P–Se bond of 2.31 Å, 1 Se–Se bond of 2.32 Å and 1 Sb–Se bond of 2.78 Å. At a charge of +1, one P atom nearby moves 2.2 Å, into the empty site (so that the vacancy is then on that atom's site), and then has 4 Se at 2.11 to 2.40 Å, and 8 atoms have between them formed 3 P–Se bonds of 2.11 to 2.23 Å and 3 Se–Se bonds of 2.35 to 2.72 Å.", "At a charge of +1 the vacancy has moved from the site that is named to a neighbouring one, which may be of another kind. Only the nearest neighbours are listed, so longer bonds may be left out."], "on_the_method": {"known_error": "This sort of defect wasn't checked systematically, but donors' levels deeper than 0.1 eV were 0.3 eV from measured ones on average, and anion vacancies' 0.5 eV."}}, "run_times": {"this_property": ["Our DFT code, r²SCAN single point (20 atoms, 24 k-points): 30 s on 4 vCPUs (AMD EPYC).", "Our DFT code, r²SCAN single point (20 atoms, 72 k-points): 20 s on 16 vCPUs (AMD EPYC).", "Our DFT code, r²SCAN single point with band energies, 3 runs (20 atoms, 24 k-points): from 17 s (bands at 20 k-points) to 26 s (bands at 54 k-points) on 16 vCPUs (AMD EPYC), summing to 62 s.", "Our DFT code, r²SCAN single point with band energies (20 atoms, 36 k-points, bands at 4 k-points): 58 s on 4 vCPUs (Intel Xeon).", "Our DFT code, HSE06 single point with band energies (20 atoms, 24 k-points, bands at 4 k-points): 6.2 min on 32 vCPUs (Intel Xeon).", "Our DFT code, r²SCAN DFPT Γ-point phonons, permittivity and Born charges with their ground state (20 atoms, 36 k-points, further k-points of its own for the field's response): 3.2 min on 16 vCPUs (Intel Xeon).", "pydefect, finite-size charge corrections, 78 runs: 2 to 10 s each on 4 vCPUs, summing to 5.0 min.", "Its runs, timed or not, include those on the perfect crystal, and the semilocal search for the defect's structures."]}}